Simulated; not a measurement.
{"formula": "PbS", "space_group": "Fm-3m", "property": "a dopant's or impurity's charge states, levels and formation energy", "of": {"defect": "Be on Pb's site"}, "series": ["Guests on Pb's site in PbS (Fm-3m)", "Be on Pb's site in different crystals"], "results": {"r²SCAN+rVV10": {"method": {"name": "r²SCAN+rVV10 supercell at one k-point, searched from several starting structures in PBEsol, corrected for its size, and set against HSE06's band edges, with the energies of the states that are stable or nearly so from a larger supercell of 128 atoms at four k-points", "program": "VASP 6.6.1 for the supercells and the alignment of the band edges, and our DFT code for the host's permittivities, gap in HSE06 and competing phases, with our own scripts for the search, the relaxations and the size correction", "known_error": "As it's run here, against 16 measured levels of s and p elements on a site (12 in Si or Ge), this method was 0.09 eV off on average, or 7% of the gap (34% at worst), where guessing mid-gap is 31% off. That passed our mark. It gave no value for 2 more. For impurities of all sorts it missed our pass mark in Ge, since it lacked over a fifth of the levels and it often mistook the change from one guest to another: 29 levels were 24% of the gap off on average, and mostly too high. The tests of the method as it's run here weren't blind: the calculation, and our rules for which values count, were refined after results on those cases had been seen, though nothing was fitted to them. Formation energies were checked only for 8 interstitial 3d metals in Si, and were 0.43 eV (16%) from measured ones on average, and mostly too low.", "formation_energies": "They are VASP's, all lowered by 0.01 eV, which is our DFT code's difference from it on single points at a charge of 0, each with its own elements. That is because VASP's PAW files here are lighter."}, "values": {"host_band_gap_in_HSE06_eV": 0.8, "stable_charges": [0], "transition_levels": [], "formation_energy_with_fermi_level_at_valence_band_top_eV": {"0": 1.27}, "formation_energy_with_fermi_level_in_mid_gap_eV": 1.27, "growth_for_these_energies": {"favours_the_defect": "most", "chemical_potentials_from_elements_at_0_K_eV": {"Be": -1.14, "Pb": 0.0}, "in_equilibrium_with": ["solid BeS from the Materials Project"]}}, "bader_charges": {"method": "Bader's partition of r²SCAN+rVV10's density in our DFT code, on VASP's structures and spins, in units of e. They are usually much smaller than formal charges.", "by_the_cell's_charge": {"0": {"guest": 1.67, "atom_that_it_replaces": 1.06, "nearest_neighbours": [{"element": "S", "count": 3, "mean_charge": -1.3, "in_the_perfect_crystal": -1.06}]}}}, "second_code": {"method": "Our DFT code repeated the stable states in r²SCAN+rVV10 as single points on VASP's structures and spins, with its own PAW files and its own energies of the elements. It then searched each for a lower electronic state, with the spin free and the atoms held. The structures, the band edges, any change in a larger supercell and any hydrogen-like estimate are taken from the first calculation, so those aren't checked.", "formation_energy_from_the_elements_in_mid_gap": {"VASP_eV": 0.14, "dft_eV": 0.14, "difference_as_percent": -5.6}, "search_by_charge": {"0": "It found no state more than 0.05 eV lower."}}}, "HSE06": {"method": {"name": "HSE06 supercell at one k-point, with the atoms relaxed from where r²SCAN+rVV10 left them after a search in PBEsol, and corrected for its size, with r²SCAN+rVV10's changes of energy in a larger supercell of 128 atoms at four k-points", "program": "Our DFT code, after the semilocal runs in VASP 6.6.1, with our own scripts for the search, the relaxations and the size correction", "known_error": "As it's run here, against 18 measured levels of s and p elements on a site (13 in Si or Ge), this method was 0.08 eV off on average, or 9% of the gap (36% at worst), and mostly too high, where guessing mid-gap is 32% off. That passed our mark. For impurities of all sorts it missed our pass mark in Ge, since it lacked over a fifth of the levels and it often mistook the change from one guest to another: 30 levels were 24% of the gap off on average, and mostly too high. The tests of the method as it's run here weren't blind: the calculation, and our rules for which values count, were refined after results on those cases had been seen, though nothing was fitted to them."}, "values": {"host_band_gap_eV": 0.8, "stable_charges": [0], "transition_levels": []}}, "DD-RSH-CAM": {"method": {"name": "DD-RSH-CAM supercell at one k-point, with the atoms relaxed from where r²SCAN+rVV10 left them after a search in PBEsol, and corrected for its size, with r²SCAN+rVV10's changes of energy in a larger supercell of 128 atoms at four k-points", "program": "Our DFT code, after the semilocal runs in VASP 6.6.1, with our own scripts for the search, the relaxations and the size correction", "known_error": "As it's run here, against 16 measured levels of s and p elements on a site (13 in Si or Ge), this method was 0.10 eV off on average, or 10% of the gap (42% at worst), and mostly too high, where guessing mid-gap is 31% off. That passed our mark. It gave no value for 2 more. For impurities of all sorts it missed our pass mark in Ge, since it lacked over a fifth of the levels and it often mistook the change from one guest to another: 30 levels were 23% of the gap off on average, and mostly too high. The tests of the method as it's run here weren't blind: the calculation, and our rules for which values count, were refined after results on those cases had been seen, though nothing was fitted to them."}, "values": {"host_band_gap_eV": 0.59, "stable_charges": [0], "transition_levels": []}}}, "agreement": "The functionals r²SCAN+rVV10, HSE06 and DD-RSH-CAM agree that this defect stays neutral, with no donor or acceptor level. These results aren't independent: the hybrids start from r²SCAN+rVV10's structures and spins, or from each other's, and try no other charge, and r²SCAN+rVV10 takes HSE06's band edges.", "formation_energy_from_the_elements_in_mid_gap": {"about": "The guest comes from its element at 0 K, and any atom that it replaces returns to its own, so no compound limits their chemical potentials. The Fermi level is in the middle of HSE06's gap, and each method has its own lowest charge there. The elements have r²SCAN's structures and magnetic orders in each method, but for weak moments and moves worth under 0.05 eV, and any change that r²SCAN found in a larger supercell is added in each. Unless it's noted otherwise, the r²SCAN and rev-vdW-DF2 values are VASP's, shifted by our DFT code's difference from it on single points in r²SCAN. The HSE06 value comes from the same code and supercells as its levels, with no dispersion forces. The rev-vdW-DF2 value comes from single points in VASP on r²SCAN's structures and spins, at each charge within 0.5 eV of the lowest in r²SCAN. HSE06's and rev-vdW-DF2's formation energies haven't been checked against measurements.", "r²SCAN+rVV10": {"program": "VASP, shifted towards our DFT code", "charge": 0, "energy_eV": 0.14}, "HSE06": {"program": "our DFT code", "charge": 0, "energy_eV": -0.18, "by_charge_with_fermi_level_at_valence_band_top_eV": {"0": -0.18}}, "rev-vdW-DF2": {"program": "VASP, shifted towards our DFT code", "charge": 0, "energy_eV": 0.14}, "agreement": {"on_the_sign": "they disagree", "spread_eV": 0.32, "spread_as_percent_of_the_mean_size": 209}}, "explaining_quantities": {"about": "These are for the first supercell, and the charges that came out stable, except those whose energy is only an estimate. Each functional relaxes from the last one's structure, and stops once it's predicted to gain under 8 meV more (16 in r²SCAN, after its first step), so distances may be a few hundredths of an Å off its own minimum, or still the last one's. One k-point can split bonds that should be equal, by as much as 6% for a soft centre in a narrow gap, and so a splitting of that size doesn't show a real distortion. A guest's move off its site may be false too. Orbitals are Kohn–Sham ones at the supercell's one k-point, which misses the band edges, and count from that functional's own valence-band top with no correction for the cell's charge, so they aren't transition levels. The nearest atoms needn't all be bonded.", "host_band_edges_on_r²SCAN+rVV10's_structure_with_the_mean_potentials_aligned": {"r²SCAN+rVV10": {"valence_band_top_eV": 0.0, "conduction_band_bottom_eV": 0.6}, "HSE06": {"valence_band_top_eV": -0.15, "conduction_band_bottom_eV": 0.66}}, "host_static_permittivity_in_r²SCAN_principal_values": [217.1, 217.1, 217.1], "r²SCAN+rVV10": {"moments_and_shares": "within VASP's atomic spheres", "nearest_atoms_of_the_replaced_atom_Å": {"S": [2.97, 2.97, 2.97, 2.97, 2.97, 2.97]}, "by_charge": {"0": {"nearest_atoms_Å": {"S": [2.04, 2.05, 2.05], "Pb": [3.33, 3.33, 3.38]}, "guest_off_its_site_Å": 1.24, "largest_move_of_a_host_atom_Å": 0.47, "the_cell's_moment_μB": 0, "highest_filled_orbital": {"eV": -0.43, "percent_on_the_guest": 0}, "lowest_empty_orbital": {"eV": 0.95, "percent_on_the_guest": 1}}}}, "HSE06": {"moments_and_shares": "Hirshfeld's and Voronoi's, in our DFT code", "nearest_atoms_of_the_replaced_atom_Å": {"S": [2.97, 2.97, 2.97, 2.97, 2.97, 2.97]}, "by_charge": {"0": {"nearest_atoms_Å": {"S": [2.03, 2.04, 2.04], "Pb": [3.3, 3.3, 3.35]}, "guest_off_its_site_Å": 1.27, "largest_move_of_a_host_atom_Å": 0.47, "the_cell's_moment_μB": 0, "highest_filled_orbital": {"eV": -0.49, "percent_on_the_guest": 1}, "lowest_empty_orbital": {"eV": 1.21, "percent_on_the_guest": 0}}}}, "DD-RSH-CAM": {"moments_and_shares": "Hirshfeld's and Voronoi's, in our DFT code", "nearest_atoms_of_the_replaced_atom_Å": {"S": [2.97, 2.97, 2.97, 2.97, 2.97, 2.97]}, "by_charge": {"0": {"nearest_atoms_Å": {"S": [2.03, 2.04, 2.04], "Pb": [3.3, 3.31, 3.36]}, "guest_off_its_site_Å": 1.26, "largest_move_of_a_host_atom_Å": 0.48, "the_cell's_moment_μB": 0, "highest_filled_orbital": {"eV": -0.52, "percent_on_the_guest": 1}, "lowest_empty_orbital": {"eV": 1.01, "percent_on_the_guest": 0}}}}}, "structure": {"host": {"relaxed_in": "r²SCAN+rVV10", "relaxed_by": "our DFT code", "cell": {"a": 5.942}, "sites": [["Pb", "4a", 0, 0, 0], ["S", "4b", 0.5, 0.5, 0.5]], "starting_structure": "a measured one from the Crystallography Open Database"}, "defect_in_r²SCAN+rVV10": {"supercell_vectors_Å": [[8.913, 0.0, -8.913], [0.0, 8.913, -8.913], [8.913, 8.913, 0.0]], "the_16_nearest_atoms_from_the_guest_by_charge_Å": {"0": [["S", -0.69, 1.79, -0.69], ["S", 1.83, -0.64, -0.66], ["S", -0.66, -0.63, 1.83], ["Pb", -0.71, 2.32, 2.28], ["Pb", 2.28, 2.32, -0.71], ["Pb", 2.34, -0.71, 2.34], ["S", 2.24, 2.27, 2.24], ["S", -0.73, -0.72, -3.84], ["S", -3.84, -0.72, -0.73], ["S", -0.75, -3.87, -0.75], ["Pb", -0.7, -3.66, 2.17], ["Pb", 2.17, -3.66, -0.7], ["Pb", -3.64, -0.7, 2.21], ["Pb", 2.21, -0.7, -3.64], ["Pb", -3.68, 2.21, -0.7], ["Pb", -0.7, 2.21, -3.68]]}}}, "notes": {"on all the methods": ["Charges from +2 to −2 were calculated, in a supercell of 54 atoms whose images lie 12.6 Å apart. There, at one mean-value k-point, away from Γ, VASP relaxed 32 defect structures with PBEsol, and then, with r²SCAN+rVV10, the best at each charge that the defect held. A relaxation stops, often at its first step in the second functional, once it is predicted to gain under 4 meV more in the first or 8 meV in the second (16 after its first step), and that gain is counted. One that runs out of steps may have up to 50 meV left. The size correction (after Kumagai and Oba) uses a static permittivity of over 200. Of the structures in PBEsol, 12 began from random distortions, at a charge of 0. Where PBEsol left other forms near the best there, the lowest few were relaxed in r²SCAN+rVV10 too. Last, one in PBEsol began from the best structure of a nearby charge. That stage found no clearly lower state that is counted.", "An electron that might trap itself beside it wasn't sought.", "Only the nearest neighbours are listed, so longer bonds may be left out.", "Every value leaves out spin–orbit coupling, which in r²SCAN+rVV10 narrows the host's gap by 0.48 eV (82%).", "The host was relaxed with its symmetry kept. On a coarser k-mesh that both codes took, VASP's gap with the supercell's PAW files differs from our DFT code's in HSE06 by +0.011 eV (+1.4%), and in DD-RSH-CAM by +0.051 eV (+8.7%). The conduction-band bottom is set by our DFT code's gap, so depths below it from VASP's cells would change by as much against VASP's own.", "DD-RSH-CAM's share of exact exchange comes from the electronic permittivity in r²SCAN, and wasn't made self-consistent. Fitted to the screening in the random-phase approximation on r²SCAN's bands, its inverse range is 1.22 Å⁻¹.", "Spin–orbit coupling closes the host's gap in r²SCAN, or nearly does, and may invert its bands, so that gap's change may understate how far the edges move.", "The search can still miss a lower structure. In 91 settled defects of a random sample, twelve further random starting structures at each charge that they held lowered the least energy at some Fermi level by over 0.1 eV in 11, in r²SCAN's first supercell. The median of those falls was 0.4 eV (17% of the gap), and the largest 1.9 eV. Counting unstable charges too, 27 of 424 states fell by over 0.1 eV. This record's values include no such further random structures.", "To scale any error here, 0.1 eV is 12% of this crystal's gap in HSE06. The tests and other runs of ours that the methods' notes cite mostly used earlier builds of the programs."], "on r²SCAN+rVV10": ["Aligned by the mean electrostatic potential, HSE06's valence-band top lies 0.15 eV below r²SCAN+rVV10's, and its conduction-band bottom 0.06 eV above r²SCAN+rVV10's, whose gap is 0.60 eV with the supercell's settings. Unless it is said below, a deep level stays put while those edges move, so its depth changes by that edge's shift.", "With r²SCAN+rVV10, VASP also relaxed the states that are stable or nearly so in a larger supercell, of 128 atoms whose images lie 16.8 Å apart, and corrected them likewise. That changed their energies by +0.21 eV at 0. In that cell they and the perfect crystal were last relaxed with four k-points in place of one, which by itself changed their energies by up to 0.02 eV. The results include those changes, while the structures are the first cell's. Any other charge takes the change of the nearest one that was repeated. Counting from the valence-band top, the first cell alone gave no level in the gap. A still larger cell might move the formation energy by up to as much again, either way.", "The defect is neutral at every Fermi level, with no level in the gap.", "At a charge of 0, it has 3 S at 2.05 Å, where Pb had 6 S at 2.97 Å (of which 3 S are now 3.98 to 4.02 Å away), and lies 1.2 Å off the site.", "With the Fermi level at the valence-band top, the formation energy is 2.58 eV at a charge of +2 and 3.10 eV at +1. By these runs those charges are never stable, and in a larger cell the defect may not keep them.", "The chemical potentials rest on energies at 0 K in r²SCAN+rVV10, by our DFT code, of the elements, the host and any competing phases, each relaxed within its symmetry and searched for lower magnetic states in small cells. Those phases were picked from lists of known and predicted crystals by earlier calculations and learned potentials' estimates, so one may have been missed. Unmeasured cells that seem to be only the host with a little of the guest weren't counted.", "The formation energy depends only on the difference between the two chemical potentials, and other pairs may give the same."], "on HSE06": ["Our DFT code then relaxed the perfect cell and three of the defect's structures in HSE06, on the same lattice but without dispersion forces. The perfect cell's atoms hardly moved. The valence-band top is the perfect cell's highest level, moved by HSE06's step from its k-point to the true top, and the gap of 0.8 eV is HSE06's by our DFT code.", "At each structure's end our DFT code searched for a lower electronic state, with the net spin free. The atoms were held in that search, so it can miss a state that is lower only once they have moved. For the states that count it found none more than 0.03 eV lower.", "With r²SCAN+rVV10, VASP also relaxed the states that are stable or nearly so in a larger supercell, of 128 atoms whose images lie 16.8 Å apart, and corrected them likewise. That changed their energies by +0.21 eV at 0. In that cell they and the perfect crystal were last relaxed with four k-points in place of one, which by itself changed their energies by up to 0.02 eV. HSE06 wasn't run in that cell, and its energies at those charges are given the same changes. Any other charge takes the change of the nearest one that was repeated.", "The defect is neutral at every Fermi level, with no level found in the gap. No positive state was found to be stable in the gap. No negative state was found to be stable in the gap.", "Counting from the valence-band top, the study from r²SCAN+rVV10's energies, in the same gap, has no level in the gap.", "At a charge of 0, it has 3 S at 2.04 Å, where Pb had 6 S at 2.97 Å (of which 3 S are now 4.04 to 4.08 Å away), and lies 1.3 Å off the site.", "The defect's own relaxation in HSE06 gained 0.05 eV at +2, 0.05 eV at +1 and 0.03 eV at 0."], "on DD-RSH-CAM": ["Our DFT code then relaxed the perfect cell and three of the defect's structures in DD-RSH-CAM, on the same lattice but without dispersion forces. The perfect cell's atoms hardly moved. The valence-band top is the perfect cell's highest level, moved by DD-RSH-CAM's step from its k-point to the true top, and the gap of 0.6 eV is DD-RSH-CAM's by our DFT code. DD-RSH-CAM's share of exact exchange falls from 100% at short range to 7% at long range, which is the inverse of the crystal's electronic permittivity, and is half way between at 0.4 Å.", "At each structure's end our DFT code searched for a lower electronic state, with the net spin free. The atoms were held in that search, so it can miss a state that is lower only once they have moved. For the states that count it found none more than 0.03 eV lower.", "With r²SCAN+rVV10, VASP also relaxed the states that are stable or nearly so in a larger supercell, of 128 atoms whose images lie 16.8 Å apart, and corrected them likewise. That changed their energies by +0.21 eV at 0. In that cell they and the perfect crystal were last relaxed with four k-points in place of one, which by itself changed their energies by up to 0.02 eV. DD-RSH-CAM wasn't run in that cell, and its energies at those charges are given the same changes. Any other charge takes the change of the nearest one that was repeated.", "The defect is neutral at every Fermi level, with no level found in the gap. No positive state was found to be stable in the gap. No negative state was found to be stable in the gap.", "Counting from the valence-band top, the study from r²SCAN+rVV10's energies, in HSE06's gap of 0.8 eV, has no level in the gap.", "At a charge of 0, it has 3 S at 2.04 Å, where Pb had 6 S at 2.97 Å (of which 3 S are now 4.03 to 4.07 Å away), and lies 1.3 Å off the site.", "The defect's own relaxation in DD-RSH-CAM gained 0.03 eV at +2, 0.03 eV at +1 and 0.03 eV at 0."]}, "run_times": ["HSE06 single point, with a search for lower states, in our DFT code (54 atoms): 236 s on 8 vCPUs (AMD EPYC).", "HSE06 relaxation, with a search for lower states, in our DFT code, 4 runs (54 atoms): 85 to 637 s each on 8 vCPUs (AMD EPYC, Intel Xeon).", "HSE06 band edges of the host in our DFT code (2 atoms): 5 s on 16 vCPUs (AMD EPYC).", "DD-RSH-CAM single point, with a search for lower states, in our DFT code (54 atoms): 211 s on 8 vCPUs (AMD EPYC).", "DD-RSH-CAM relaxation, with a search for lower states, in our DFT code, 4 runs (54 atoms): 161 to 724 s each on 8 vCPUs (AMD EPYC, Intel Xeon).", "DD-RSH-CAM band edges of the host in our DFT code (2 atoms): 6 s on 16 vCPUs (AMD EPYC).", "HSE06 single point of a reference in our DFT code, 2 runs (1 to 2 atoms): 12 to 15 s each on 8 vCPUs (AMD EPYC).", "r²SCAN+rVV10 single point, with a search for lower states, in our DFT code, 2 runs (54 atoms): 29 to 33 s each on 8 vCPUs (AMD EPYC).", "r²SCAN+rVV10 single point of a reference in our DFT code, 2 runs (1 to 2 atoms): 2 to 4 s each on 8 vCPUs (AMD EPYC, Intel Xeon)."]}